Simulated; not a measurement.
{"formula": "Ba4PdBi2Sb2", "space_group": "C2/m", "property": "refractive index and optical absorption", "method": {"name": "r²SCAN with spin–orbit coupling, by independent particles, with the shift that would give HSE06's gap without the coupling, and without excitons, local fields or phonons", "program": "dft", "known_error": "In our tests it missed 15 measured gaps of compounds of Tl, Pb or Bi by 0.4 eV on average, mostly too low, and eight refractive indices were 4% too high."}, "notes": ["Each transition is smeared by 0.1 eV, which limits how well an onset is placed.", "The onsets share the error of HSE06's gap. In our tests on nine compounds of Pd, Pt or Ir without moments, none an oxide, fluoride or chloride, HSE06 missed the measured gap by 0.3 eV on average, either way.", "The remaining notes are on the crystal's structure and ground state.", "The ground state's two gaps alone don't show whether spin–orbit coupling has inverted the bands.", "Without spin–orbit coupling, the gap in r²SCAN+rVV10 of a compound of Pb, Bi or Po can be far wider than the real one, as it is in PbTe and Bi₂Te₃.", "With spin–orbit coupling a gap in r²SCAN+rVV10 is usually too narrow, unless the bands are inverted, so it needn't be nearer the real one than the gap without."], "values": {"refractive_index_at_long_wavelengths": 3.7, "electronic_permittivity": 13.7, "refractive_index_at_589_nm": 3.65, "refractive_index_at_589_nm_by_polarisation": {"nearly perpendicular to the bc plane": 3.19, "along b": 3.74, "at 5° from c": 4.02}, "birefringence_at_long_wavelengths": 0.582, "birefringence_at_589_nm": 0.836, "abbe_number": null, "onset_of_direct_absorption_at_1_per_μm_eV": 0.72, "onset_above_band_gap_eV": 0.4, "onset_of_direct_absorption_at_10_per_μm_eV": 1.11, "direct_absorption_at_589_nm_per_μm": 33, "efficiency_of_an_ideal_solar_cell_0.5_μm_thick_by_direct_absorption_percent": 5.0}, "structure": {"cell": {"a": 10.519, "b": 9.489, "c": 6.739, "beta": 91.26}, "sites": [["Ba", "8j", 0.1366, 0.2536, 0.7495], ["Pd", "2a", 0, 0, 0], ["Bi", "4i", 0.3918, 0, 0.8373], ["Sb", "4i", 0.1059, 0, 0.3576]], "relaxed_in": "r²SCAN+rVV10", "starting_structure": "a calculated one from the Alexandria database"}, "ground_state": {"method": "r²SCAN+rVV10", "program": "dft", "energy_above_hull_meV_per_atom": 100, "magnetic_order": "none"}, "notes_on_the_results": {"notes": ["Every transition is moved up by 0.22 eV, which without the coupling would make the least direct gap 0.81 eV, as in HSE06. The coupling narrows r²SCAN's least direct gap by 0.10 eV, to 0.49 eV, which the shift makes 0.71 eV. It narrows r²SCAN's band gap by 0.13 eV, and the same change turns the 0.46 eV in HSE06 into 0.32 eV.", "Some polarisation reaches 1 per μm at 0.71 eV, and at 0.87 eV all of them do, a spread of 0.16 eV. The first polarisation lies at 6° from a and the last at 15° from c, 83° apart.", "Up to 8 eV, the mean ε₂, smoothed by 0.1 eV, has a peak of 13 at 3.0 eV.", "Light of 589 nm lies above the direct gap, so the index there is the real part of a complex one, which we haven't tested and which can change fast with the wavelength. The mean index doesn't rise from 656 nm to 486, where it is 3.67 and 3.30, so it has no Abbe number.", "Sunlight (AM1.5G) offers 68.6 mA/cm² above the band gap of 0.32 eV, of which a film 500 nm thick on a mirror, with no reflection at its front, absorbs 58.6 by direct transitions. With only the radiative loss of a perfect absorber with that gap, a film's efficiency would be 5.0%.", "Without the coupling, by the same functional and shift, absorption would reach 1 per μm at 0.99 eV, which is 0.53 eV above its band gap of 0.46 eV; the spread between polarisations would be 0.19 eV; at 589 nm the absorption would be 27 per μm and the index 4.06; a film's efficiency would be 9.1%."]}, "run_times": {"this_property": ["r²SCAN single point, 2 runs (9 atoms): 10 s (30 k-points) and 20 s (120 k-points) on 4 vCPUs (Intel Xeon).", "r²SCAN single point with band energies (9 atoms, 80 k-points, bands at 129 k-points): 22 s on 16 vCPUs (Intel Xeon).", "r²SCAN single point with band energies (9 atoms, 80 k-points, bands at 32 k-points): 41 s on 4 vCPUs (Intel Xeon).", "HSE06 single point with band energies, 2 runs (9 atoms, 54 k-points): 29 s (bands at 5 k-points) and 53 s (bands at 9 k-points) on 16 vCPUs (Intel Xeon).", "r²SCAN+SOC single point with band energies (9 atoms, 48 k-points, with a search for the band edges over many further k-points): 15 s on 16 vCPUs (Intel Xeon).", "r²SCAN+SOC ground state and band symmetries (9 atoms, 4×4×4 k-mesh): 2.1 min on 16 vCPUs (Intel Xeon).", "r²SCAN+SOC single point with independent-particle optics (9 atoms, 108 k-points, 864-point k-mesh for the optics, 282 bands): 12 min on 16 vCPUs (Intel Xeon).", "r²SCAN single point with independent-particle optics (9 atoms, 108 k-points, 864-point k-mesh for the optics, 141 bands): 1.8 min on 16 vCPUs (Intel Xeon).", "r²SCAN single point with independent-particle optics (9 atoms, 96 k-points, 48-point k-mesh for the optics, 141 bands, k·p interpolation between the k-points): 2.8 min on 4 vCPUs (Intel Xeon).", "Together these used 4.9 vCPU-hours."]}}